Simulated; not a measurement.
{"formula": "Sr3BiN", "space_group": "Pm-3m", "property": "electronic permittivity and Born charges", "method": {"name": "HSE06 perturbation theory, with the ions held, on the structure from r²SCAN+rVV10", "program": "dft", "known_error": "In our tests of HSE06 on 19 crystals without moments, the electronic permittivity was typically 2% from the measured one, and at worst 35% too low."}, "notes": ["The indices and the reflectance, at normal incidence, hold well below the gap and above the vibrations, and the polarisability is by Clausius and Mossotti's relation.", "Tensors have x along a and y in the plane of a and b, and a Born tensor is that of the atom at its site's listed position, with a row for each direction of the field.", "The structure's stability wasn't tested in HSE06.", "The remaining notes are on the crystal's structure and ground state.", "The ground state's two gaps alone don't show whether spin–orbit coupling has inverted the bands.", "Without spin–orbit coupling, the gap in r²SCAN+rVV10 of a compound of Pb, Bi or Po can be far wider than the real one, as it is in PbTe and Bi₂Te₃.", "With spin–orbit coupling a gap in r²SCAN+rVV10 is usually too narrow, unless the bands are inverted, so it needn't be nearer the real one than the gap without."], "caution": "Some of these results are doubtful; see the notes after them.", "structure": {"cell": {"a": 5.199}, "sites": [["Sr", "3c", 0, 0.5, 0.5], ["Bi", "1a", 0, 0, 0], ["N", "1b", 0.5, 0.5, 0.5]], "relaxed_in": "r²SCAN+rVV10", "starting_structure": "a calculated one from the Materials Project"}, "values": {"electronic_permittivity": 8.91, "refractive_index": 2.99, "principal_refractive_indices": [2.985, 2.985, 2.985], "birefringence": 0.0, "reflectance_below_the_gap": 0.248, "electronic_polarisability_Å3_per_formula_unit": 24.3, "electronic_permittivity_tensor": [[8.91, 0, 0], [0, 8.91, 0], [0, 0, 8.91]], "born_charges_e": [{"site": "Sr", "mean": 2.48, "tensor": [[2.4, 0, 0], [0, 2.52, 0], [0, 0, 2.52]]}, {"site": "Bi", "mean": -3.09}, {"site": "N", "mean": -4.36}]}, "ground_state": {"method": "r²SCAN+rVV10", "program": "dft", "energy_above_hull_meV_per_atom": 0, "magnetic_order": "none"}, "notes_on_the_results": {"notes": ["Where the gap without exact exchange is narrow or closed, as it is here, HSE06's electronic permittivity can be far off.", "Spin–orbit coupling may invert the bands, and these values, which leave it out, could then be far off.", "The remaining notes are on the crystal's structure and ground state.", "Learned potentials relaxed some other structures of this formula and put them higher, and DFT didn't calculate them, so one may still be lower."]}, "run_times": {"this_property": ["HSE06 single point (5 atoms, 54 k-points): 11 s on 16 vCPUs (AMD EPYC).", "HSE06 DFPT permittivity and Born charges with their ground state (5 atoms, 54 k-points, 768-point k-mesh for the field's response in a reduced basis, 3×3×3 k-mesh for the exact exchange in that response): 5.0 min on 16 vCPUs (Intel Xeon).", "Together these used 83 vCPU-minutes."]}}